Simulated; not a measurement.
{"conductor": "Cu (fcc)", "grain_boundary": "asymmetric 52.2° boundary (3 -4 0)/(2 -11 10) (Σ75)", "guest": "N", "series": ["One N atom in each repeat of the asymmetric 52.2° boundary (3 -4 0)/(2 -11 10) (Σ75) of Cu (fcc)"], "method_of_the_energies": "Plane-wave PAW DFT in our DFT code, at 0 K, without vibrations or spin–orbit coupling. The periodic cell has 251 atoms, and two boundaries about 15 Å apart, which an inversion makes alike. r²SCAN relaxed its atoms (to 0.015 eV/Å, on a coarser mesh, and without the program's test for saddles) and its third vector. The energies are single points on a mesh of 20 k-points in the whole zone, in a single layer along the normal, with a Gaussian smearing of 0.15 eV extrapolated to none, and with the search for lower electronic states on. Those in PBEsol and RPBE are on r²SCAN's structures, scaled evenly to each method's own bulk volume. The plane waves fade out smoothly around 540 eV in r²SCAN, 510 eV in PBEsol and 510 eV in RPBE. The segregation energy is the cost of moving the guest to the boundary from the perfect crystal, so a negative one favours the boundary. In the perfect crystal the guest has the lowest of 3 forms that r²SCAN relaxed, in holes that a learned potential proposed or in an atom's place. That cell is fixed, and has 144 sites and 78 k-points. Any of the host's atoms that are gained or lost count at the bulk's energy. The clean boundary has the same cutoffs and k-points.", "method_of_the_resistance": "Landauer transmission at zero bias between two semi-infinite perfect crystals, from plane-wave PAW DFT in our DFT code, in r²SCAN, PBEsol and LAK (the meta-GGA of Lebeda, Aschebrock and Kümmel), all on one structure. The junction's potential comes from a slab of 379 atoms, with about 15 Å or more of each crystal, k-points that span 38 Å or more, a Gaussian smearing of 0.1 eV and no search for lower electronic states. Each crystal's potential comes from a bulk run of its own. The plane waves fade out smoothly around 540 eV in r²SCAN, 510 eV in PBEsol and 570 eV in LAK. The conductance per area, G, is averaged over the electrons' energies at 300 K, with the atoms at rest, and is summed over 62 inequivalent k-points in r²SCAN, on a fixed mesh of 12×10. With G₁ and G₂ the perfect crystals' ballistic conductances, the specific resistance is 1/G − (1/G₁ + 1/G₂)/2, a formula that takes the arriving electrons' directions to be randomised. 1 fΩ m² is 10⁻¹⁵ Ω m². The junction is one boundary of the periodic cell, cut midway to the next on each side, and not relaxed again. The program's second, refined self-consistent run was left out.", "structure_found_by": "The clean boundary is the lowest that r²SCAN relaxed after a search on learned potentials. The learned potential PET-MAD relaxed one N atom in each of 176 of the boundary's holes, which gave 90 unlike sites that lie within 4 Å of its plane and beside a disturbed atom. This series takes that potential's three lowest, and others spread evenly over its ranks. This one was number 3 from the lowest, and r²SCAN relaxed it, with no annealing. The guests repeat with the cell.", "tests": "For three lone O and C atoms at such boundaries in Ru and Cu, finer meshes at the boundary changed the segregation energy by at most 0.025 eV (2.5%). A finer sum over k-points, with 15 Å of each crystal in place of 11, changed the added resistance by at most 3% of itself. Thicker grains weren't tested with a guest. Without one, grains about 1.7 times as thick changed the resistance by 7% in MoSi2, by 4% in Cu and by under 2% in seven other conductors. On 15 ordered grain boundaries in 11 conductors, 25 Å of each crystal in the slab changed the resistance by at most 0.5%. As a second code, SIESTA with TBtrans repeated 21 of our smaller general boundaries and faults in PBEsol, on the same structures and by the same formula. Of those, 9 had guests, and all were drawn at random. Our DFT code's whole resistance differed from SIESTA's by a median 0.9%, and by at most 19%.", "lab_check": "We found no usable measurement of what a known amount of an impurity adds to a boundary's resistance. On elemental metals' clean boundaries this method missed its lab check, as in earlier studies, since real polycrystals resisted up to several times as much. These energies haven't been compared with measurements.", "geometry": {"chosen": "At random, from the boundaries with unlike planes on the two sides that fit a small periodic cell, are turned by over 15° and lie over 10° from a symmetric one, leaving out those near Σ3 to Σ11. It stands for a general boundary, but isn't a draw from a real film's.", "lower grain": {"plane": "(3 -4 0)", "along_x": "[4 3 1]"}, "upper grain": {"plane": "(2 -11 10)", "along_x": "[5 0 -1]"}, "disorientation_deg": 52.2, "that_smallest_equivalent_rotation's_axis_from_the_boundary's_normal_deg": 90, "sigma": 75, "largest_strain_of_either_grain_in_the_plane_percent": 0.0, "r²SCAN_lattice_constants_A": [3.576, 3.576, 3.576]}, "doubts": ["Some of these results are doubtful; see the notes after them."], "guests_per_nm2": 1.04, "segregation_energy_eV": {"r²SCAN": -0.69, "PBEsol": -0.7, "RPBE": -0.49}, "resistance": {"r²SCAN": {"specific_resistance_fOhm_m2": 0.296, "conductance_per_fOhm_m2": 0.8682, "perfect_crystal's_ballistic_conductance_per_fOhm_m2": 1.17, "percent_of_channels_reflected": 25.7, "percent_that_must_reflect_for_want_of_a_channel_at_the_same_wavevector_of_this_cell": 3.0, "change_in_the_resistance_on_every_other_k_point_percent": 0.0}, "PBEsol": {"specific_resistance_fOhm_m2": 0.294, "conductance_per_fOhm_m2": 0.87, "perfect_crystal's_ballistic_conductance_per_fOhm_m2": 1.17, "percent_of_channels_reflected": 25.6, "percent_that_must_reflect_for_want_of_a_channel_at_the_same_wavevector_of_this_cell": 3.0, "change_in_the_resistance_on_every_other_k_point_percent": 0.0}, "LAK": {"specific_resistance_fOhm_m2": 0.301, "conductance_per_fOhm_m2": 0.863, "perfect_crystal's_ballistic_conductance_per_fOhm_m2": 1.17, "percent_of_channels_reflected": 26.0, "percent_that_must_reflect_for_want_of_a_channel_at_the_same_wavevector_of_this_cell": 3.0, "change_in_the_resistance_on_every_other_k_point_percent": -0.1}}, "its_range_across_methods_as_percent_of_their_mean": 2.5, "resistivity_that_one_such_boundary_across_a_line_every_10_nm_would_add_uOhm_cm": {"r²SCAN": 2.96, "PBEsol": 2.94, "LAK": 3.01}, "the_clean_boundary": {"r²SCAN_energy_J_m2": 0.93, "specific_resistance_fOhm_m2": {"r²SCAN": 0.196, "PBEsol": 0.195, "LAK": 0.202}}, "added_resistance": {"fOhm_m2": {"r²SCAN": 0.1, "PBEsol": 0.099, "LAK": 0.1}, "as_percent_of_the_clean": {"r²SCAN": 50.9, "PBEsol": 50.6, "LAK": 49.3}, "agreement": "Every method has the resistance rise.", "fOhm_m2_on_every_other_k_point": {"r²SCAN": 0.097, "PBEsol": 0.096, "LAK": 0.098}}, "the_boundary": {"about": "In r²SCAN, against the perfect crystal with as many atoms. An atom is disturbed if its dozen or so nearest neighbours lie, as a root mean square, over 0.25 Å from their places on either side. Those counts, the distances and the holes are of the host's atoms alone. A guest's neighbours reach to 1.25 times its shortest bond to another element, allowing for the atoms' sizes.", "guests": [{"height_over_the_boundary's_plane_A": 1.7, "neighbours_A": [["Cu", 1.99], ["Cu", 2.0], ["Cu", 2.02], ["Cu", 2.02], ["Cu", 2.04], ["Cu", 2.07]], "Voronoi_volume_A3": 8.4, "Bader_charge_e": -1.19}], "the_guest_in_the_bulk": {"sort": "an added atom", "neighbours_A": [["Cu", 1.91], ["Cu", 1.91], ["Cu", 1.91], ["Cu", 1.91], ["Cu", 1.92], ["Cu", 1.92]], "Voronoi_volume_A3": 7.0, "Bader_charge_e": -1.26}, "farthest_that_a_host_atom_moved_A": 1.03, "with_the_guests": {"repeat's_area_A2": 95.9, "excess_volume_A3_per_A2": 0.24, "disturbed_atoms_per_nm2": 37.5, "thickness_of_their_layer_A": 6.4, "change_in_pairs_within_3.05_A_per_nm2": {"Cu–Cu": -9.4}, "shortest_distances_A": {"Cu–Cu": {"here": 2.28, "in_the_bulk": 2.53}}, "roomiest_hole's_distance_to_its_atoms_A": {"here": 2.01, "in_the_bulk": 1.79}}, "clean": {"repeat's_area_A2": 95.9, "excess_volume_A3_per_A2": 0.21, "disturbed_atoms_per_nm2": 38.6, "thickness_of_their_layer_A": 5.9, "change_in_pairs_within_3.05_A_per_nm2": {"Cu–Cu": -10.4}, "shortest_distances_A": {"Cu–Cu": {"here": 2.29, "in_the_bulk": 2.53}}, "roomiest_hole's_distance_to_its_atoms_A": {"here": 2.0, "in_the_bulk": 1.79}}}, "structure": {"repeat_in_the_plane_A": [[9.1162, 0.0, 0.0], [2.1037, 10.5187, 0.0]], "lower_crystal": {"fills_the_heights_below_A": -0.179, "vectors_A": [[0.7012, 3.5062, 0.0], [-8.415, 3.5062, 0.0], [-2.4544, 0.4909, 0.3576]], "atoms_A": [["Cu", 9.817, 3.506, 0.0]]}, "atoms_between_A": [["Cu", 0.697, 3.503, -0.009], ["Cu", 0.0, 0.0, 0.0], ["Cu", 1.407, 7.016, 0.009], ["Cu", 8.065, 7.504, 0.359], ["Cu", 6.658, 0.49, 0.364], ["Cu", 7.364, 4.001, 0.367], ["Cu", 4.201, 0.98, 0.709], ["Cu", 5.612, 7.993, 0.709], ["Cu", 4.909, 4.493, 0.718], ["Cu", 2.452, 4.985, 1.055], ["Cu", 1.748, 1.469, 1.065], ["Cu", 3.155, 8.487, 1.068], ["Cu", 8.404, 1.96, 1.43], ["Cu", 9.122, 5.481, 1.439], ["Cu", 9.811, 8.975, 1.44], ["Cu", 5.957, 2.46, 1.782], ["Cu", 6.667, 5.969, 1.792], ["Cu", 7.355, 9.458, 1.792], ["Cu", 4.206, 6.463, 2.129], ["Cu", 3.504, 2.951, 2.145], ["Cu", 4.899, 9.945, 2.146], ["Cu", 1.044, 3.441, 2.469], ["Cu", 2.438, 10.438, 2.494], ["Cu", 1.754, 6.959, 2.515], ["Cu", 7.722, 3.95, 2.864], ["Cu", 6.991, 0.404, 2.874], ["Cu", 8.418, 7.438, 2.875], ["Cu", 4.541, 0.901, 3.19], ["Cu", 5.953, 7.919, 3.218], ["Cu", 5.264, 4.444, 3.225], ["Cu", 2.799, 4.936, 3.534], ["Cu", 2.099, 1.385, 3.558], ["Cu", 3.491, 8.411, 3.584], ["Cu", 8.736, 1.882, 3.905], ["Cu", 9.484, 5.438, 3.956], ["Cu", 10.152, 8.9, 3.968], ["Cu", 6.302, 2.41, 4.248], ["Cu", 7.689, 9.356, 4.31], ["Cu", 7.028, 5.923, 4.311], ["Cu", 4.541, 6.404, 4.629], ["Cu", 3.866, 2.896, 4.648], ["Cu", 5.236, 9.845, 4.667], ["Cu", 1.379, 3.362, 4.893], ["Cu", 2.775, 10.361, 4.976], ["Cu", 2.097, 6.914, 5.072], ["Cu", 8.09, 3.909, 5.352], ["Cu", 7.309, 0.314, 5.384], ["Cu", 8.777, 7.376, 5.425], ["Cu", 4.87, 0.831, 5.61], ["Cu", 5.645, 4.432, 5.755], ["Cu", 6.262, 7.819, 5.763], ["Cu", 3.109, 4.845, 5.969], ["Cu", 2.485, 1.296, 6.039], ["Cu", 3.813, 8.349, 6.147], ["Cu", 9.068, 1.792, 6.356], ["Cu", 9.842, 5.381, 6.516], ["Cu", 10.454, 8.884, 6.559], ["Cu", 6.648, 2.364, 6.648], ["Cu", 7.983, 9.245, 6.86], ["Cu", 7.43, 5.886, 6.872], ["Cu", 4.704, 6.281, 7.123], ["Cu", 4.289, 2.933, 7.195], ["Cu", 1.677, 3.202, 7.244], ["Cu", 5.546, 9.77, 7.253], ["Cu", 3.117, 10.349, 7.406], ["Cu", 2.346, 6.971, 7.724], ["Cu", 8.376, 3.707, 7.823], ["Cu", 7.692, 0.413, 7.916], ["Cu", 5.251, 0.745, 7.917], ["Cu", 9.033, 7.442, 8.102], ["Cu", 6.322, 7.628, 8.276], ["Cu", 3.02, 4.717, 8.379], ["Cu", 6.076, 4.687, 8.452], ["Cu", 2.929, 1.366, 8.546], ["Cu", 4.025, 8.473, 8.891], ["Cu", 9.831, 5.291, 9.019], ["Cu", 6.613, 2.394, 9.027], ["Cu", 10.579, 9.017, 9.25], ["Cu", 1.075, 2.836, 9.463], ["Cu", 7.686, 9.192, 9.493], ["Cu", 4.417, 6.146, 9.565], ["Cu", 1.152, 0.229, 9.682], ["Cu", 4.462, 3.371, 9.78], ["Cu", 7.683, 6.338, 9.822], ["Cu", 4.933, 1.008, 10.157], ["Cu", 8.059, 3.958, 10.25], ["Cu", 2.158, 6.873, 10.253], ["Cu", 8.378, 1.55, 10.415], ["Cu", 5.337, 9.974, 10.629], ["Cu", 2.482, 4.47, 10.745], ["Cu", 5.791, 7.618, 10.789], ["N", 10.85, 10.151, 10.863], ["Cu", 2.783, 1.934, 10.965], ["Cu", 5.961, 4.989, 11.081], ["Cu", 9.135, 7.94, 11.134], ["Cu", 8.881, 10.497, 11.284], ["Cu", 6.322, 2.546, 11.445], ["Cu", 9.487, 5.522, 11.526], ["Cu", 3.523, 8.545, 11.56], ["Cu", 0.704, 3.064, 11.884], ["Cu", 3.908, 6.083, 11.983], ["Cu", 1.054, 0.583, 12.028], ["Cu", 7.109, 9.119, 12.202], ["Cu", 4.213, 3.558, 12.297], ["Cu", 7.4, 6.569, 12.389], ["Cu", 4.595, 1.066, 12.481], ["Cu", 7.725, 4.107, 12.747], ["Cu", 10.554, 9.533, 12.768], ["Cu", 1.802, 7.065, 12.816], ["Cu", 8.063, 1.628, 12.96], ["Cu", 2.133, 4.6, 13.201], ["Cu", 4.958, 10.083, 13.241], ["Cu", 5.314, 7.629, 13.28], ["Cu", 2.472, 2.092, 13.43], ["Cu", 5.632, 5.122, 13.603], ["Cu", 8.811, 8.108, 13.749], ["Cu", 6.364, 0.113, 13.835], ["Cu", 5.972, 2.637, 13.903], ["Cu", 9.152, 5.632, 14.046], ["Cu", 3.208, 8.635, 14.215], ["Cu", 9.486, 3.141, 14.361], ["Cu", 0.716, 0.642, 14.426], ["Cu", 3.551, 6.152, 14.478], ["Cu", 6.715, 9.163, 14.731], ["Cu", 3.872, 3.657, 14.808], ["Cu", 7.057, 6.661, 14.908], ["Cu", 4.24, 1.168, 14.917]], "upper_crystal": {"fills_the_heights_above_A": 15.081, "vectors_A": [[9.1162, 0.0, 0.0], [2.1037, 10.5187, 0.0], [0.3506, -2.5011, 0.1192]], "atoms_A": [["Cu", 4.242, 1.151, 14.783]]}}, "notes_on_the_results": {"doubts": ["Atoms in the middle between the two boundaries lie up to 0.2 Å from the crystal's sites, so the junction is strained where it meets the perfect crystals, and a longer cell may give other values.", "In r²SCAN, PBEsol and LAK: a crystal's potential in the slab strays from its bulk's by over 0.15 eV somewhere, so the slab may be too short."]}, "run_times": ["relaxations of the guest in the boundary's holes, on the learned potential PET-MAD (251 atoms): 822 s on 32 vCPUs (Intel Xeon).", "r²SCAN relaxation of the boundary with its guest, in our DFT code (251 atoms): 839 s on 16 vCPUs (Intel Xeon).", "r²SCAN single points of the grains' perfect crystals, in our DFT code, 2 runs (1 atoms): 8 to 14 s each on one H200.", "r²SCAN relaxation of the clean boundary, in our DFT code (249 atoms): 11 s on one H200.", "relaxations of the guest in the perfect crystal's holes, on the learned potential PET-MAD (145 atoms): 113 s on 32 vCPUs (AMD EPYC).", "r²SCAN relaxation of the guest in the perfect crystal, in our DFT code, 3 runs (144 to 145 atoms): 12 to 23 s each on one H200.", "r²SCAN single point of the perfect supercell, in our DFT code (144 atoms): 45 s on 16 vCPUs (AMD EPYC).", "r²SCAN single point of the guest in the perfect crystal, in our DFT code (145 atoms): 91 s on one H200.", "r²SCAN single point of the perfect supercell, in our DFT code (144 atoms): 127 s on one H200.", "PBEsol relaxation of the bulk, in our DFT code (1 atoms): 6 s on 16 vCPUs (AMD EPYC).", "PBEsol single point of the guest in the perfect crystal, in our DFT code (145 atoms): 57 s on one H200.", "PBEsol single point of the perfect supercell, in our DFT code (144 atoms): 35 s on one H200.", "RPBE relaxation of the bulk, in our DFT code (1 atoms): 6 s on 16 vCPUs (AMD EPYC).", "RPBE single point of the guest in the perfect crystal, in our DFT code (145 atoms): 77 s on one H200.", "RPBE single point of the perfect supercell, in our DFT code (144 atoms): 41 s on one H200.", "r²SCAN single point of the bicrystal with its guests, in our DFT code (251 atoms): 90 s on one H100.", "PBEsol single point of the bicrystal with its guests, in our DFT code (251 atoms): 47 s on one H100.", "PBEsol single points of the grains' perfect crystals, in our DFT code (1 atoms): 14 s on one H200.", "RPBE single point of the bicrystal with its guests, in our DFT code (251 atoms): 45 s on one H100.", "RPBE single points of the grains' perfect crystals, in our DFT code (1 atoms): 12 s on one H200.", "r²SCAN single point of the bicrystal, in our DFT code (249 atoms): 128 s on one H200.", "PBEsol single point of the bicrystal, in our DFT code (249 atoms): 43 s on one H200.", "RPBE single point of the bicrystal, in our DFT code (249 atoms): 45 s on one H200.", "r²SCAN transmission in our DFT code (379 atoms): 279 s on one H100.", "PBEsol transmission in our DFT code (379 atoms): 247 s on one H100.", "LAK transmission in our DFT code (379 atoms): 283 s on one H100.", "r²SCAN transmission in our DFT code (378 atoms): 236 s on one H200.", "PBEsol transmission in our DFT code (378 atoms): 226 s on one H200.", "LAK transmission in our DFT code (378 atoms): 264 s on one H200.", "r²SCAN relaxation of the boundary with its guests taken out again, in our DFT code (249 atoms): 22 s on one H100."]}